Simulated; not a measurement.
{"formula": "Zr5In4Ga", "space_group": "P4/mmm", "property": "relaxed structure and formation energy", "method": {"name": "r²SCAN", "program": "dft", "known_error": "On alloys and other crystals with few anions or none in our tests, it missed measured formation enthalpies by 0.05 eV per atom and volumes by 1.5% on average. Its competing phases and elements may have used any of our builds. Put on one zero, their energies agreed within 0.13 meV per atom in nine of ten, but about one magnetic run in fifty ended in another state."}, "notes": ["A learned potential took the relaxation's first steps, and DFT finished it. No distortion of lower symmetry was looked for, except any that an order of spins or orbitals brings, so the crystal may be unstable against one.", "The hull is built from a list of measured and predicted phases of these elements, in the same method. Most of those were relaxed by a learned potential and then loosely by DFT, which in a few left the potential's cell as it was.", "In our tests the cohesive energies of 22 transition metals missed by 0.4 eV per atom on average, and a compound carries its elements' errors in proportion.", "The states at the Fermi level are averaged over about 0.1 eV.", "A label such as Zr1 counts that element's sites, in the structure's order.", "The formation energy is relative to ω-Zr (lower in r²SCAN than its usual form), tetragonal In and α-Ga.", "Our list of phases has no other structure of this formula, so none was compared."], "structure": {"cell": {"a": 3.125, "c": 21.821}, "sites": [["Zr", "1a", 0, 0, 0], ["Zr", "2g", 0, 0, 0.2038], ["Zr", "2g", 0, 0, 0.4123], ["In", "2h", 0.5, 0.5, 0.1023], ["In", "2h", 0.5, 0.5, 0.3071], ["Ga", "1d", 0.5, 0.5, 0.5]], "relaxed_in": "r²SCAN", "before_relaxation": {"source": "a calculated one from the Alexandria database", "space_group": "P4/mmm", "cell": {"a": 3.137, "c": 21.915}, "sites": [["Zr", "1a", 0, 0, 0], ["Zr", "2g", 0, 0, 0.2037], ["Zr", "2g", 0, 0, 0.4123], ["In", "2h", 0.5, 0.5, 0.1022], ["In", "2h", 0.5, 0.5, 0.3073], ["Ga", "1d", 0.5, 0.5, 0.5]]}}, "values": {"formation_energy_eV_per_atom": -0.465, "energy_above_hull_meV_per_atom": 27, "cohesive_energy_eV_per_atom": 4.55, "band_gap_eV": 0.0, "states_at_fermi_level_per_eV_per_atom": 0.55, "unenhanced_sommerfeld_coefficient_mJ_per_K2_per_mol_of_atoms": 1.29, "density_g_per_cm3": 7.68, "volume_Å3_per_atom": 21.31, "magnetic_order": "none", "dimensions_of_bonding": 3, "is_polar": false, "nearest_neighbours_Å": {"Zr–Ga": 2.92, "In–In": 3.12, "Zr–Zr": 3.12}, "neighbours": {"Zr1": "4 Zr at 3.12 Å and 8 In at 3.14 Å [cuboctahedron]", "Zr2": "4 Zr at 3.12 Å and 8 In (4 at 3.13 and 4 at 3.16 Å) [cuboctahedron]", "Zr3": "4 Ga at 2.92 Å, 4 Zr at 3.12 Å and 4 In at 3.19 Å [cuboctahedron]", "In1": "4 In at 3.12 Å and 8 Zr (4 at 3.13 and 4 at 3.14 Å) [cuboctahedron]", "In2": "4 In at 3.12 Å and 8 Zr (4 at 3.16 and 4 at 3.19 Å) [cuboctahedron]", "Ga": "8 Zr at 2.92 Å and 4 Ga at 3.12 Å [cuboctahedron]"}, "lowest_mixture_of_other_formulas": [{"formula": "ZrIn", "space_group": "P4/mmm", "share_of_atoms": 0.8, "formation_energy_eV_per_atom": -0.434, "structure_is_from": "the Materials Project"}, {"formula": "ZrGa", "space_group": "I4_1/amd", "share_of_atoms": 0.2, "formation_energy_eV_per_atom": -0.724, "structure_is_from": "the Materials Project"}], "energy_above_that_mixture_meV_per_atom": 27}, "notes_on_the_results": {"notes": ["No lower state came from starting with parallel or opposed spins."]}, "run_times": {"relaxation_and_ground_state": ["The learned potential PET-MAD, first guess at the structure, which DFT may not use (10 atoms): 9 s on 4 vCPUs (AMD EPYC).", "r²SCAN single point, 12 runs: from 6 s (10 atoms, 144 k-points, light settings) to 34 s (10 atoms, 144 k-points, spin-polarised, light settings) on 4 vCPUs (AMD EPYC), summing to 3.5 min.", "r²SCAN single point, 2 runs (20 atoms, 81 k-points, spin-polarised, light settings): 8 to 11 s each on 16 vCPUs (AMD EPYC).", "r²SCAN relaxation (10 atoms, 196 k-points, 4 steps): 9 s on 16 vCPUs (AMD EPYC).", "r²SCAN single point with band energies (10 atoms, 200 k-points, bands at 120 k-points): 10 s on 16 vCPUs (AMD EPYC).", "Together these used 25 vCPU-minutes."]}}